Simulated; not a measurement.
{"formula": "RbAuH4", "space_group": "C2/c", "property": "phonon spectrum", "method": {"name": "harmonic phonons by finite displacements in r²SCAN", "program": "The DFT code for the forces and phonopy 4.13 for the interpolation, with our own scripts for the force constants and sums", "known_error": "In our tests of r²SCAN on insulators without moments, the highest optical frequency at Γ, without any longitudinal shift, was typically 1.3% from the measured one (91 crystals) and the entropy at 298 K 1.2% (62), with nine in ten within about 6 and 4%, but one soft polar mode was 30% too low."}, "notes": ["The force constants are from frozen waves at 6 distinct wavevectors, on a superlattice that is at least 10 Å across.", "The LO–TO splitting is from Born charges and ε∞ found by perturbation theory with r²SCAN.", "The sums over the modes are given whether or not the crystal survives to each temperature, and leave out anharmonicity and thermal expansion.", "An instability between the calculated wavevectors could be missed, as could a weak one to a uniform strain.", "The Debye temperature is that of a Debye spectrum with the same mean frequency, and can lie far from the usual one, which rests on the sound waves.", "The dispersion's lines are in the reciprocal axes of the conventional cell, and run from Γ up to the wave that doubles the primitive cell. A point with * is interpolated, which is least sure for the lowest branches, and can make a real mode imaginary. At ζ = 0 the longitudinal modes have their shift for that direction.", "Wavevectors q are in the reciprocal axes of the conventional cell.", "The values leave out spin–orbit coupling.", "The remaining notes are on the crystal's structure and ground state.", "The gap in r²SCAN is typically 20 to 30% too narrow, by our tests."], "structure": {"cell": {"a": 10.092, "b": 5.33, "c": 8.109, "beta": 108.58}, "sites": [["Rb", "4e", 0, 0.2167, 0.25], ["Au", "4c", 0.25, 0.25, 0], ["H", "8f", 0.0819, 0.2962, 0.929], ["H", "8f", 0.2247, -0.0006, 0.1016]], "relaxed_in": "r²SCAN", "starting_structure": "a calculated one, made by putting other elements into a structure from the Materials Project or the Crystallography Open Database and relaxing it with the learned potential PET-OMat"}, "values": {"has_imaginary_modes": false, "highest_frequency_cm-1": 2154, "optical_frequencies_at_gamma_cm-1": [43, 44, 49, 60, 62, 69, 76, 79, 83, 246, 255, 293, 318, 337, 338, 830, 831, 840, 844, 868, 873, 879, 880, 880, 882, 1787, 1793, 1809, 1842, 2117, 2118, 2148, 2149], "frequencies_at_zone_boundary_cm-1": {"q = (1, 0, 0)": [15, 27, 39, 44, 46, 46, 52, 57, 69, 77, 81, 86, 240, 259, 282, 323, 335, 340, 831, 831, 841, 844, 871, 872, 877, 880, 882, 883, 1791, 1792, 1830, 1882, 2117, 2118, 2148, 2149], "q = (1/2, 1/2, 1/2)": [20, 28, 39, 41, 44, 53, 54, 58, 71, 76, 80, 89, 212, 214, 288, 319, 330, 334, 830, 831, 843, 845, 871, 873, 879, 880, 883, 884, 1801, 1805, 1825, 1854, 2117, 2117, 2148, 2149], "q = (0, 0, 1/2)": [24, 24, 28, 28, 32, 32, 70, 70, 71, 71, 89, 89, 251, 251, 306, 306, 337, 337, 830, 830, 842, 842, 873, 873, 880, 880, 881, 881, 1797, 1797, 1836, 1836, 2117, 2117, 2148, 2148], "q = (1, 0, 1/2)": [32, 32, 36, 36, 41, 41, 68, 68, 70, 70, 75, 75, 248, 248, 301, 301, 337, 337, 831, 831, 843, 843, 872, 872, 880, 880, 882, 882, 1796, 1796, 1859, 1859, 2117, 2117, 2148, 2148], "q = (1/2, 1/2, 0)": [32, 34, 36, 38, 41, 44, 66, 67, 68, 71, 80, 82, 208, 213, 294, 313, 330, 331, 830, 831, 844, 846, 872, 873, 879, 880, 883, 883, 1806, 1811, 1835, 1851, 2117, 2117, 2148, 2148]}, "dispersion_cm-1": {"(ζ, 0, 0)": {"ζ = 0": [0, 0, 0, 43, 44, 49, 60, 62, 74, 76, 83, 96, 246, 255, 293, 318, 337, 338, 830, 831, 841, 844, 870, 873, 879, 880, 881, 881, 1792, 1793, 1842, 1880, 2117, 2118, 2148, 2149], "ζ = 1/2*": [20, 25, 32, 34, 38, 41, 66, 66, 70, 72, 81, 90, 244, 258, 300, 307, 336, 338, 830, 831, 841, 844, 871, 873, 879, 880, 882, 882, 1791, 1794, 1832, 1881, 2117, 2118, 2149, 2150], "ζ = 1": [15, 27, 39, 44, 46, 46, 52, 57, 69, 77, 81, 86, 240, 259, 282, 323, 335, 340, 831, 831, 841, 844, 871, 872, 877, 880, 882, 883, 1791, 1792, 1830, 1882, 2117, 2118, 2148, 2149]}, "(0, ζ, 0)": {"ζ = 0": [0, 0, 0, 43, 44, 49, 60, 62, 69, 79, 83, 97, 246, 255, 293, 318, 337, 338, 830, 831, 840, 846, 868, 874, 879, 880, 881, 884, 1787, 1809, 1826, 1861, 2117, 2118, 2148, 2149], "ζ = 1/2*": [27, 30, 34, 40, 44, 52, 56, 66, 71, 75, 80, 82, 210, 212, 291, 317, 331, 331, 830, 830, 844, 845, 871, 873, 879, 879, 883, 884, 1809, 1821, 1824, 1845, 2114, 2121, 2146, 2153], "ζ = 1": [15, 27, 39, 44, 46, 46, 52, 57, 69, 77, 81, 86, 240, 259, 282, 323, 335, 340, 831, 831, 841, 844, 871, 872, 877, 880, 882, 883, 1791, 1792, 1830, 1882, 2117, 2118, 2148, 2149]}, "(0, 0, ζ)": {"ζ = 0": [0, 0, 0, 43, 44, 49, 60, 62, 75, 76, 83, 93, 246, 255, 293, 318, 337, 338, 830, 831, 841, 844, 872, 873, 879, 880, 881, 881, 1791, 1793, 1835, 1842, 2117, 2118, 2148, 2149], "ζ = 1/4*": [13, 14, 17, 37, 38, 44, 64, 65, 74, 74, 85, 92, 248, 254, 297, 314, 337, 337, 830, 831, 841, 843, 873, 873, 880, 880, 881, 881, 1794, 1795, 1835, 1840, 2117, 2118, 2148, 2149], "ζ = 1/2": [24, 24, 28, 28, 32, 32, 70, 70, 71, 71, 89, 89, 251, 251, 306, 306, 337, 337, 830, 830, 842, 842, 873, 873, 880, 880, 881, 881, 1797, 1797, 1836, 1836, 2117, 2117, 2148, 2148]}}, "density_of_states": {"bin_width_cm-1": 200, "percent_of_modes": [33, 17, 0, 0, 28, 0, 0, 0, 2, 9, 11]}, "mean_frequency_cm-1": 745, "mean_frequency_by_element_cm-1": {"Rb": 66, "Au": 63, "H": 1085}, "debye_temperature_of_the_mean_frequency_K": 1429, "widest_gap_cm-1": 903, "branch_groups": [{"branches": 12, "range_cm-1": [0, 99], "kinetic_energy_percent": {"Rb": 50, "Au": 49}}, {"branches": 2, "range_cm-1": [208, 259], "kinetic_energy_percent": {"H": 100}}, {"branches": 2, "range_cm-1": [282, 323], "kinetic_energy_percent": {"H": 99}}, {"branches": 2, "range_cm-1": [330, 340], "kinetic_energy_percent": {"H": 100}}, {"branches": 2, "range_cm-1": [830, 831], "kinetic_energy_percent": {"H": 100}}, {"branches": 2, "range_cm-1": [840, 846], "kinetic_energy_percent": {"H": 99}}, {"branches": 6, "range_cm-1": [868, 884], "kinetic_energy_percent": {"H": 99}}, {"branches": 4, "range_cm-1": [1787, 1882], "kinetic_energy_percent": {"H": 99}}, {"branches": 2, "range_cm-1": [2113, 2124], "kinetic_energy_percent": {"H": 100}}, {"branches": 2, "range_cm-1": [2143, 2154], "kinetic_energy_percent": {"H": 100}}], "zero_point_energy_meV_per_atom": 138.6, "vibrational_free_energy_meV_per_atom": {"50 K": 137, "100 K": 132, "200 K": 116, "298 K": 94, "600 K": 0, "1000 K": -168}, "vibrational_entropy_J_per_K_mol_atoms": {"50 K": 6.3, "100 K": 11.8, "200 K": 19.0, "298 K": 24.0, "600 K": 35.2, "1000 K": 45.4}, "isochoric_heat_capacity_J_per_K_mol_atoms": {"50 K": 6.8, "100 K": 9.1, "200 K": 11.7, "298 K": 13.8, "600 K": 18.3, "1000 K": 21.5}, "isochoric_specific_heat_at_298_K_J_per_g_K": 0.288, "mean_on_site_force_constant_N_per_m": {"Rb": 26, "Au": 380, "H": 97}, "rms_displacement_along_one_axis_at_298_K_Å": {"Rb": 0.194, "Au": 0.185, "H": 0.269}, "rms_displacement_along_one_axis_at_0_K_Å": {"Rb": 0.06, "Au": 0.048, "H": 0.168}, "rms_displacement_by_axis_at_298_K_Å": {"Rb": {"a": 0.195, "b": 0.185, "c": 0.198}, "Au": {"a": 0.176, "b": 0.177, "c": 0.201}, "H": {"a": 0.229, "b": 0.259, "c": 0.311}}}, "ground_state": {"method": "r²SCAN", "program": "dft", "energy_above_hull_meV_per_atom": 35, "magnetic_order": "none"}, "notes_on_the_results": {"notes": ["The optical frequencies at Γ are without the shift of the longitudinal modes, which takes none above the highest.", "The zone's boundary is listed only where a wave doubles the cell. The softest mode there has 74% of its kinetic energy on Au and 25% on Rb."]}, "run_times": {"this_property": ["r²SCAN single point, 23 runs (12 atoms, 72 k-points): 15 to 28 s each on 4 vCPUs (Intel Xeon), summing to 8.5 min.", "r²SCAN single point, 68 runs (24 atoms, 36 k-points): 6 to 21 s each on 16 vCPUs (Intel Xeon), summing to 12 min.", "r²SCAN DFPT permittivity and Born charges with their ground state (12 atoms, 64 k-points, further k-points of its own for the field's response): 13 s on 16 vCPUs (Intel Xeon).", "phonopy, phonon spectrum and thermal properties from given force constants (12 atoms): 14 s on 4 vCPUs (Intel Xeon).", "phonopy, phonon density of states from given force constants (12 atoms): 7 s on 4 vCPUs (Intel Xeon).", "phonopy, phonon dispersion from given force constants (12 atoms): 3 s on 4 vCPUs (Intel Xeon).", "Together these used 4.0 vCPU-hours."]}}